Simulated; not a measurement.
{"formula": "BaCuSi2O6", "space_group": "I4_1/acd", "property": "magnetic ordering temperature, exchange couplings and magnons", "method": {"name": "r²SCAN+U (U = 3 eV on Cu) fit to collinear orders' energies, with a classical Monte Carlo", "program": "The DFT code and UppASD 6.0.2", "known_error": "Our tests had too few crystals with such spins to give its error."}, "notes": ["These values belong to the calculated collinear order, which may well not be the real one, and another order would have others.", "The couplings are from the energies of collinear orders, with the relaxed crystal held. 8 runs were made, in cells of up to 80 atoms. The k-meshes have 9 points.", "The Curie–Weiss temperature is much rougher than an ordering temperature, and can have the wrong sign where couplings compete.", "With the same couplings, quantum spins S would have mean-field and Curie–Weiss temperatures (S + 1)/S times as large as these classical ones.", "With a U the couplings and magnons may still be too strong. Classical spins order too low, which can hide that in the temperature.", "The remaining notes are on the crystal's structure and ground state.", "In our tests on ten oxides and oxychlorides of divalent Cu, the gap in r²SCAN with a U missed measured ones by 0.4 eV on average, and was from 1.0 too narrow to 0.4 too wide.", "r²SCAN+U can choose the wrong magnetic order, or give one to a crystal that really has none."], "caution": "Some of these results are doubtful; see the notes after them.", "values": {"neel_temperature_K": null}, "structure": {"origin_choice": 2, "cell": {"a": 9.977, "c": 22.537}, "sites": [["Ba", "16e", 0.2364, 0, 0.25], ["Cu", "16d", 0, 0.25, 0.0655], ["Si", "32g", 0.0014, 0.026, 0.8746], ["O", "32g", 0.0329, 0.0591, 0.0667], ["O", "32g", 0.0352, 0.0578, 0.6846], ["O", "32g", 0.1267, 0.1223, 0.3576]], "relaxed_in": "r²SCAN+U (U = 3 eV on Cu)", "starting_structure": "a measured one from the Crystallography Open Database"}, "ground_state": {"method": "r²SCAN+U", "program": "dft", "energy_above_hull_meV_per_atom": 0, "magnetic_order": "antiferromagnetic"}, "notes_on_the_results": {"notes": ["The fit is too poor for any of the figures below to be given as a value. Such a misfit comes from couplings of more than two spins, from orbitals that are filled differently in different orders, or from longer couplings than could be fitted.", "They are fitted to E = −Σ J e·e over pairs of unit vectors, so a positive J favours parallel spins. There are 4 couplings, out to 7.1 Å, which take in those of longer bonds. Of the couplings, 3 are too small to tell from none, and taken as none. The fit misses the energies by 0.69 meV per spin, where those energies span 4.0 meV per spin. The spins are Cu 1.0 μB, by the orders' net moments.", "The chief couplings in meV, each with the first atom's number of such neighbours and how their spins lie: Cu–Cu −2.79 (1 at 2.68 Å, opposed).", "All of one atom's couplings add up to: Cu +2.79 meV. In such a sum each counts as positive where it favours this order. In the model, parallel spins lie 2.8 meV per spin above this order, with the structure held.", "In the model this order is stable against every small turn, so no spiral, canting or other order lies lower.", "In a classical Monte Carlo (UppASD) it is disordered even at a twenty-fifth of the 11 K of mean field, so no ordering temperature or magnons are given. Its couplings of over a twentieth of the strongest join the spins only into small groups. The Curie–Weiss temperature is −11 K for these classical spins.", "The remaining notes are on the crystal's structure and ground state.", "In rougher runs, whose k-points may differ, another magnetic order lies only 1.7 meV per Cu above the one that is given, and has a gap in r²SCAN+U that is about 0.3 eV narrower."]}, "run_times": {"this_property": ["r²SCAN+U single point, 8 runs (80 atoms, 9 k-points, spin-polarised): 22 to 91 s each on 16 vCPUs (Intel Xeon), summing to 6.5 min.", "UppASD, classical Heisenberg Monte Carlo temperature scan with the model's ground state and spin waves (8 spins and 4 couplings per cell, supercells of some thousands of spins): 7 s on 16 vCPUs (Intel Xeon).", "Together these used 1.8 vCPU-hours."]}}